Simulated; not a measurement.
{"formula": "Lu2O3", "space_group": "Ia-3", "property": "the elastic constants, and the bulk, shear and Young's moduli", "method": {"name": "small strains, starting from the crystal as relaxed in vdW-DF2", "program": "VASP 6.6.1", "run_in": "vdW-DF2", "as_run": ["VASP strained the relaxed crystal, in vdW-DF2."], "in_general": "The cell is strained slightly along each independent direction, its atoms are relaxed, and the elastic constants are read from the stresses, in the ground state's own method and magnetic order. The moduli are Hill's means for a dense polycrystal at 0 K. They say how a perfect crystal gives at first, and nothing of when it yields or breaks. Our DFT code, VASP or ABINIT gives the forces and stresses, and our own scripts fit the constants to them. Outside our DFT code they also relax the atoms, and they correct VASP's stress for its cutoff."}, "notes": ["VASP strained the relaxed crystal, in vdW-DF2."], "structure": {"cell": {"a": 10.618}, "sites": [["Lu", "8a", 0, 0, 0], ["Lu", "24d", 0.282, 0, 0.25], ["O", "48e", 0.0976, 0.1419, 0.6297]], "relaxed_in": "vdW-DF2", "starting_structure": "a published one from the Crystallography Open Database, whose coordinates are uncertain"}, "values": {"bulk_modulus_in_GPa": 140, "shear_modulus_in_GPa": 67, "Young's_modulus_in_GPa": 174}, "notes_on_the_results": {"notes": ["Elastic constants in GPa (atoms relaxed under strains of about 1%): C₁₁ = 217, C₁₂ = 101, C₄₄ = 74.6.", "A polycrystal, by Hill's mean: bulk modulus 140 GPa, shear modulus 67.5 GPa, Young's modulus 174 GPa, Poisson's ratio 0.29."]}, "run_times": {"this_calculation": ["The learned potential PET-OMat, finite-difference Hessian to precondition DFT's relaxation, 3 runs (40 atoms): 8 to 14 s each on 4 vCPUs (Intel Xeon), summing to 34 s.", "VASP, vdW-DF2 relaxation in a fixed cell for the elastic constants, 3 runs (40 atoms, 32 k-points): from 12 min (2 steps) to 45 min (5 steps) on 32 vCPUs (AMD EPYC), summing to 1.7 h.", "Together these used 53 vCPU-hours."]}}